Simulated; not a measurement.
{"formula": "SrCu2O3", "space_group": "Cmmm", "property": "vacancy", "of": {"defect": "Cu vacancy", "charge": 0}, "method": {"name": "r²SCAN supercell, relaxed in a fixed cell", "program": "dft", "known_error": "In 25 pure metals the vacancy's energy was 0.3 eV from the measured one on average and up to 1.1 eV off, and five vacancies other than O's in compounds with a gap were 0.2 to 1.1 eV too low; no alloy or metallic compound was checked, and of magnetic compounds only two oxides, whose O vacancies were 0.3 and 0.9 eV too high."}, "notes": ["It is in an antiferromagnetic supercell of 96 atoms that repeats every 10.5 Å.", "In the compound the chemical potential of Cu is at most its element's, and wherever it is lower, the vacancy costs less by as much.", "Only the neutral defect was calculated, though in a crystal with a gap a charged one may cost less.", "The remaining notes are on the crystal's structure and ground state.", "The measured crystal that matches it was made under high pressure, and may be only metastable at normal pressure.", "r²SCAN can choose the wrong magnetic order, or give one to a crystal that really has none."], "caution": "Some of these results are doubtful; see the notes after them.", "values": {"formation_energy_with_its_atom_put_in_its_element_eV": 2.0, "the_same_with_no_atom_moved_eV": 3.22, "element_as": "fcc Cu (space group Fm-3m)", "change_of_net_moment_muB": 1.0}, "structure": {"cell": {"a": 3.92, "b": 11.526, "c": 3.504}, "sites": [["Sr", "2a", 0, 0, 0], ["Cu", "4j", 0, 0.3347, 0.5], ["O", "2c", 0.5, 0, 0.5], ["O", "4j", 0, 0.1703, 0.5]], "relaxed_in": "r²SCAN", "starting_structure": "a calculated one from the Materials Project"}, "ground_state": {"method": "r²SCAN", "program": "dft", "energy_above_hull_meV_per_atom": 8, "magnetic_order": "antiferromagnetic"}, "notes_on_the_results": {"notes": ["Relaxing moves the nearest atoms: 4 O by 0.19 Å outwards on average.", "The crystal's gap in r²SCAN is 1.10 eV, and the vacancy leaves 4.0 empty states in it, about 0.5 eV above the valence band (from 0.3 to 0.8 eV in this cell).", "Many real oxides, nitrides and halides trap a hole on one or two anions beside a cation's vacancy, and a functional without exact exchange tends to spread it. So such a vacancy's empty levels may lie much deeper in the gap, and nothing here shows that it is a shallow acceptor.", "A learned potential (PET-OMat) gave DFT its first guess. It also pushed the atoms around this vacancy to look for other minima, and the lowest that it reached in that way led DFT to a higher form. Four further starting structures for DFT had a new bond between two of the vacancy's anions. Those gave no clearly lower form. Also relaxed: the same site from a pushed guess, 0.58 eV higher (its largest move is Cu's 1.39 Å and its shortest new contact is Cu–O at 3.14 Å); the same site from a starting structure with bonded anions, 1.99 eV higher (its largest move is O's 1.26 Å and its shortest new contact is O–O at 1.46 Å).", "The remaining notes are on the crystal's structure and ground state.", "The crystal's relaxation began in space group Pmmn with 12 atoms in the primitive cell, and ended within 0.03 Å of the higher symmetry of space group Cmmm.", "Without a U, the gap in r²SCAN of a compound with moments on an open d shell can be several times too narrow."]}, "run_times": {"this_property": ["The learned potential PET-OMat, relaxations of a supercell with a vacancy (95 atoms, 1 defect position): 36 s on 16 vCPUs (Intel Xeon).", "r²SCAN relaxation in a fixed cell, 7 runs (4 k-points, spin-polarised): from 61 s (95 atoms, 5 steps) to 4.9 min (95 atoms, 15 steps) on 16 vCPUs (AMD EPYC), summing to 17 min.", "r²SCAN single point, 5 runs (spin-polarised): from 16 s (24 atoms, 64 k-points) to 2.5 min (95 atoms, 16 k-points) on 16 vCPUs (AMD EPYC), summing to 5.5 min.", "r²SCAN single point (24 atoms, 16 k-points, spin-polarised): 15 s on 4 vCPUs (AMD EPYC).", "Together these used 6.1 vCPU-hours.", "Its runs, timed or not, include those on the perfect crystal, but not any shared ones behind its element's energy."]}}